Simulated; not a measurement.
{"material": "Al₃Sc(111) on Ta-ended TaN(0001) (tungsten carbide structure)", "family": "metal films on ceramics with which they would react", "design": {"metal": "Al3Sc(111)", "substrate": "theta-TaN(0001):Ta"}, "interface": "Al₃Sc(111) on Ta-ended TaN(0001) (tungsten carbide structure)", "metal_structure": "L1₂", "model": "A clean film on a clean face, at 0 K. It is strained to a common cell with at least six of its atoms to a layer, and never to a smaller one or a multiple of that, even where the two lattices match, so it usually meets the face at many different sites. The work of adhesion is the work to part them, or twice the metal's surface energy if that is less. The contact angle follows from it by the Young–Dupré equation.", "method": "r²SCAN+rVV10 with PAW at 450 eV, in the DFT code. The learned potential PET-MAD searched for the face's reconstruction and the film's placing, and DFT relaxed the lowest that it found, with the ceramic's lower half held and the film's outer layers rigid. There is no dipole correction. Each material's crystal and surface energy, and an insulator's band edges, were calculated once beforehand, and aren't among this design's timed runs.", "check_against_measurements": {"summary": "This method failed its check. On 45 pairs that would react, changes in the work of adhesion were 1.3 J/m² from those of liquid drops, mostly read at second hand, where 0.45 was allowed and predicting none gives 0.94. Under half of the large changes had the right sign. The drops' works were divided by 0.78, for temperature. A real drop lies on the products of its reaction, while this film lies on the unreacted crystal. The angle was not scored, and the height and any barrier are unchecked.", "properties": {}}, "warnings": ["This face's ending names its highest atoms, or an ionic crystal's highest cation, which needn't make up its whole outer plane.", "To fit the cell, the film is strained by over 7% in one direction, far more than a thick film would hold. The work to part is that strained film's, while the metal's surface energy, which sets the contact angle and caps the work of adhesion, is the unstrained one.", "The film is perfectly ordered, and none of its elements is let gather at a face. Its contact angle is only formal."], "work_of_adhesion_J_per_m2": 3.0, "work_to_part_J_per_m2": 4.14, "work_to_part_before_sides_relax_J_per_m2": 4.43, "work_to_part_by_PET_MAD_J_per_m2": 4.55, "given_back_as_sides_relax_J_per_m2": {"film": 0.23, "ceramic": 0.07}, "contact_angle_degrees": 0, "metal_surface_energy_J_per_m2": 1.5, "ceramic_surface_energy_mean_of_both_faces_J_per_m2": 4.51, "first_layer_above_highest_ceramic_atom_angstrom": 2.35, "first_layer_to_nearest_ceramic_atom": {"Al–Ta": {"least_angstrom": 2.6, "mean_angstrom": 2.71, "film_atoms": 12, "film_atoms_near_the_least": 12, "near_means_within_angstrom": 0.35}, "Al–N": {"least_angstrom": 3.75, "mean_angstrom": 3.92, "film_atoms": 12, "film_atoms_near_the_least": 11, "near_means_within_angstrom": 0.35}, "Sc–Ta": {"least_angstrom": 2.76, "mean_angstrom": 2.9, "film_atoms": 4, "film_atoms_near_the_least": 4, "near_means_within_angstrom": 0.35}, "Sc–N": {"least_angstrom": 4.03, "mean_angstrom": 4.14, "film_atoms": 4, "film_atoms_near_the_least": 4, "near_means_within_angstrom": 0.35}}, "in_the_top_angstrom_of_a_cell_of_the_bare_face": "1 Ta", "area_angstrom2": 111.5, "film_principal_strains": [0.0595, -0.0871], "angle_as_laid_between_film_shortest_in_plane_bond_and_face_shortest_repeat_degrees": 12.2, "k_mesh": [3, 3, 1], "crystals": ["TaN is indexed in P-6m2, with a = 2.930 Å, c = 2.880 Å, as DFT relaxed it. It started from the Crystallography Open Database's entry 1538016, which PET-MAD relaxed first.", "Al₃Sc is indexed in Pm-3m, with a = 4.079 Å, as DFT relaxed it. It started from the Materials Project's entry mp-2121, which PET-MAD relaxed first."], "structure_relaxed_by_PET_MAD": {"cell_angstrom": [[2.93, 10.149, 0.0], [-10.254, 2.537, 0.0], [0.0, 0.0, 27.487]], "elements": ["Ta", "Ta", "Ta", "Ta", "Ta", "Ta", "Ta", "Ta", "Ta", "Ta", "Ta", "Ta", "Ta", "Ta", "Ta", "N", "N", "N", "N", "N", "N", "N", "N", "N", "N", "N", "N", "N", "N", "N", "Ta", "Ta", "Ta", "Ta", "Ta", "Ta", "Ta", "Ta", "Ta", "Ta", "Ta", "Ta", "Ta", "Ta", "Ta", "N", "N", "N", "N", "N", "N", "N", "N", "N", "N", "N", "N", "N", "N", "N", "Ta", "Ta", "Ta", "Ta", "Ta", "Ta", "Ta", "Ta", "Ta", "Ta", "Ta", "Ta", "Ta", "Ta", "Ta", "N", "N", "N", "N", "N", "N", "N", "N", "N", "N", "N", "N", "N", "N", "N", "Al", "Al", "Al", "Al", "Al", "Al", "Al", "Al", "Al", "Al", "Al", "Al", "Sc", "Sc", "Sc", "Sc", "Al", "Al", "Al", "Al", "Al", "Al", "Al", "Al", "Al", "Al", "Al", "Al", "Sc", "Sc", "Sc", "Sc", "Al", "Al", "Al", "Al", "Al", "Al", "Al", "Al", "Al", "Al", "Al", "Al", "Sc", "Sc", "Sc", "Sc", "Al", "Al", "Al", "Al", "Al", "Al", "Al", "Al", "Al", "Al", "Al", "Al", "Sc", "Sc", "Sc", "Sc"], "positions_angstrom": [[-5.846, 10.198, 12.386], [-2.91, 10.124, 12.353], [-0.01, 10.134, 12.34], [-7.305, 7.686, 12.482], [-4.416, 7.585, 12.415], [-1.533, 7.582, 12.423], [1.438, 7.68, 12.414], [-8.777, 5.126, 12.43], [-5.884, 5.004, 12.44], [-2.953, 4.989, 12.425], [0.011, 5.122, 12.299], [-7.326, 2.516, 12.409], [-4.353, 2.464, 12.382], [-1.41, 2.53, 12.372], [-10.262, 2.573, 12.386], [1.478, 5.955, 10.929], [-5.855, 8.463, 10.95], [-2.944, 8.438, 10.918], [0.018, 3.4, 10.919], [-7.321, 5.942, 10.972], [-4.409, 5.897, 10.957], [-1.49, 5.902, 10.923], [-1.461, 0.848, 10.903], [-8.778, 3.402, 10.946], [-5.853, 3.372, 10.93], [-2.923, 3.361, 10.929], [-7.326, 11.013, 10.936], [-4.395, 10.997, 10.922], [-1.471, 10.981, 10.886], [-0.021, 8.443, 10.927], [-5.861, 10.153, 9.495], [-2.933, 10.145, 9.48], [0.0, 10.146, 9.48], [-7.322, 7.617, 9.51], [-4.401, 7.605, 9.501], [-1.471, 7.606, 9.493], [1.466, 7.618, 9.494], [-8.781, 5.082, 9.501], [-5.861, 5.075, 9.511], [-2.936, 5.07, 9.497], [0.002, 5.08, 9.483], [-7.324, 2.542, 9.496], [-4.397, 2.534, 9.486], [-1.46, 2.538, 9.482], [0.005, 0.006, 9.49], [1.465, 5.92, 8.089], [-5.86, 8.458, 8.089], [-2.93, 8.458, 8.089], [0.0, 3.383, 8.089], [-7.325, 5.92, 8.089], [-4.395, 5.92, 8.089], [-1.465, 5.92, 8.089], [-1.465, 0.846, 8.089], [-8.79, 3.383, 8.089], [-5.86, 3.383, 8.089], [-2.93, 3.383, 8.089], [-7.325, 10.995, 8.089], [-4.395, 10.995, 8.089], [-1.465, 10.995, 8.089], [0.0, 8.458, 8.089], [-5.86, 10.149, 6.539], [-2.93, 10.149, 6.539], [0.0, 10.149, 6.539], [-7.324, 7.612, 6.539], [-4.395, 7.612, 6.539], [-1.465, 7.612, 6.539], [1.465, 7.612, 6.539], [-8.789, 5.074, 6.539], [-5.86, 5.074, 6.539], [-2.93, 5.074, 6.539], [0.0, 5.074, 6.539], [-7.324, 2.537, 6.539], [-4.395, 2.537, 6.539], [-1.465, 2.537, 6.539], [-10.254, 2.537, 6.539], [1.466, 5.921, 5.5], [-5.859, 8.458, 5.5], [-2.929, 8.458, 5.5], [0.001, 3.384, 5.5], [-7.324, 5.921, 5.5], [-4.394, 5.921, 5.5], [-1.464, 5.921, 5.5], [-1.464, 0.846, 5.5], [-8.789, 3.384, 5.5], [-5.859, 3.384, 5.5], [-2.929, 3.384, 5.5], [-7.324, 10.995, 5.5], [-4.394, 10.995, 5.5], [-1.464, 10.995, 5.5], [0.001, 8.458, 5.5], [-0.133, 18.685, 14.647], [0.41, 13.226, 14.642], [-5.274, 19.442, 14.876], [-4.58, 14.107, 14.703], [2.533, 17.922, 14.793], [-7.308, 14.474, 14.698], [-2.726, 18.97, 14.69], [-2.102, 13.479, 14.804], [0.462, 16.148, 14.866], [1.348, 9.738, 14.62], [-4.885, 16.709, 14.846], [-3.796, 11.194, 14.686], [-1.179, 10.686, 14.962], [2.77, 14.828, 14.997], [-6.371, 11.657, 14.989], [-2.216, 16.273, 15.02], [-2.272, 11.82, 17.248], [1.805, 16.264, 17.261], [-7.418, 13.046, 17.213], [-3.353, 17.479, 17.256], [0.304, 11.205, 17.269], [-5.914, 18.089, 17.254], [-4.831, 12.428, 17.227], [-0.751, 16.934, 17.267], [-1.67, 8.948, 17.222], [2.243, 13.333, 17.273], [-6.835, 10.12, 17.284], [-2.88, 14.614, 17.244], [-0.29, 14.08, 17.238], [0.902, 8.305, 17.249], [-5.455, 15.234, 17.236], [-4.249, 9.596, 17.214], [-0.198, 9.501, 19.632], [-6.423, 16.479, 19.632], [-5.325, 10.77, 19.632], [-1.296, 15.21, 19.632], [-2.761, 10.136, 19.632], [1.267, 14.576, 19.632], [-7.888, 11.404, 19.632], [-3.86, 15.844, 19.632], [-0.747, 12.356, 19.632], [3.282, 16.796, 19.632], [-5.874, 13.624, 19.632], [-1.846, 18.065, 19.632], [0.718, 17.43, 19.632], [1.817, 11.721, 19.632], [-4.409, 18.699, 19.632], [-3.31, 12.99, 19.632], [-0.32, 18.593, 21.987], [0.779, 12.884, 21.987], [-5.447, 19.862, 21.987], [-4.348, 14.153, 21.987], [2.244, 17.959, 21.987], [-6.912, 14.787, 21.987], [-2.883, 19.228, 21.987], [-1.785, 13.519, 21.987], [0.23, 15.739, 21.987], [1.328, 10.03, 21.987], [-4.898, 17.007, 21.987], [-3.799, 11.298, 21.987], [-1.235, 10.664, 21.987], [2.793, 15.104, 21.987], [-6.362, 11.933, 21.987], [-2.334, 16.373, 21.987]]}, "structure_relaxed_by_DFT": {"cell_angstrom": [[2.93, 10.149, 0.0], [-10.254, 2.537, 0.0], [0.0, 0.0, 27.487]], "elements": ["Ta", "Ta", "Ta", "Ta", "Ta", "Ta", "Ta", "Ta", "Ta", "Ta", "Ta", "Ta", "Ta", "Ta", "Ta", "N", "N", "N", "N", "N", "N", "N", "N", "N", "N", "N", "N", "N", "N", "N", "Ta", "Ta", "Ta", "Ta", "Ta", "Ta", "Ta", "Ta", "Ta", "Ta", "Ta", "Ta", "Ta", "Ta", "Ta", "N", "N", "N", "N", "N", "N", "N", "N", "N", "N", "N", "N", "N", "N", "N", "Ta", "Ta", "Ta", "Ta", "Ta", "Ta", "Ta", "Ta", "Ta", "Ta", "Ta", "Ta", "Ta", "Ta", "Ta", "N", "N", "N", "N", "N", "N", "N", "N", "N", "N", "N", "N", "N", "N", "N", "Al", "Al", "Al", "Al", "Al", "Al", "Al", "Al", "Al", "Al", "Al", "Al", "Sc", "Sc", "Sc", "Sc", "Al", "Al", "Al", "Al", "Al", "Al", "Al", "Al", "Al", "Al", "Al", "Al", "Sc", "Sc", "Sc", "Sc", "Al", "Al", "Al", "Al", "Al", "Al", "Al", "Al", "Al", "Al", "Al", "Al", "Sc", "Sc", "Sc", "Sc", "Al", "Al", "Al", "Al", "Al", "Al", "Al", "Al", "Al", "Al", "Al", "Al", "Sc", "Sc", "Sc", "Sc"], "positions_angstrom": [[-5.858, 10.191, 12.371], [-2.916, 10.13, 12.327], [-0.003, 10.136, 12.322], [-7.312, 7.683, 12.444], [-4.419, 7.593, 12.381], [-1.535, 7.586, 12.398], [1.454, 7.677, 12.387], [-8.778, 5.137, 12.407], [-5.89, 5.017, 12.421], [-2.966, 5.008, 12.404], [0.009, 5.136, 12.253], [-7.32, 2.515, 12.385], [-4.351, 2.467, 12.345], [-1.399, 2.551, 12.355], [-10.256, 2.581, 12.367], [1.483, 5.953, 10.91], [-5.856, 8.46, 10.938], [-2.942, 8.447, 10.91], [0.019, 3.411, 10.906], [-7.327, 5.945, 10.957], [-4.405, 5.894, 10.95], [-1.493, 5.911, 10.909], [-1.462, 0.847, 10.903], [-8.776, 3.405, 10.939], [-5.852, 3.367, 10.93], [-2.921, 3.365, 10.917], [-7.332, 11.02, 10.93], [-4.392, 10.994, 10.914], [-1.466, 10.98, 10.887], [-0.02, 8.448, 10.916], [-5.862, 10.151, 9.493], [-2.934, 10.146, 9.476], [-0.001, 10.146, 9.477], [-7.319, 7.617, 9.501], [-4.399, 7.605, 9.496], [-1.473, 7.609, 9.485], [1.464, 7.616, 9.49], [-8.782, 5.081, 9.498], [-5.86, 5.073, 9.508], [-2.936, 5.07, 9.495], [0.001, 5.082, 9.473], [-7.321, 2.54, 9.493], [-4.395, 2.535, 9.482], [-1.461, 2.537, 9.481], [0.004, 0.008, 9.488], [1.465, 5.92, 8.089], [-5.86, 8.458, 8.089], [-2.93, 8.458, 8.089], [0.0, 3.383, 8.089], [-7.325, 5.92, 8.089], [-4.395, 5.92, 8.089], [-1.465, 5.92, 8.089], [-1.465, 0.846, 8.089], [-8.79, 3.383, 8.089], [-5.86, 3.383, 8.089], [-2.93, 3.383, 8.089], [-7.325, 10.995, 8.089], [-4.395, 10.995, 8.089], [-1.465, 10.995, 8.089], [0.0, 8.458, 8.089], [-5.86, 10.149, 6.539], [-2.93, 10.149, 6.539], [0.0, 10.149, 6.539], [-7.324, 7.612, 6.539], [-4.395, 7.612, 6.539], [-1.465, 7.612, 6.539], [1.465, 7.612, 6.539], [-8.789, 5.074, 6.539], [-5.86, 5.074, 6.539], [-2.93, 5.074, 6.539], [0.0, 5.074, 6.539], [-7.324, 2.537, 6.539], [-4.395, 2.537, 6.539], [-1.465, 2.537, 6.539], [-10.254, 2.537, 6.539], [1.466, 5.921, 5.5], [-5.859, 8.458, 5.5], [-2.929, 8.458, 5.5], [0.001, 3.384, 5.5], [-7.324, 5.921, 5.5], [-4.394, 5.921, 5.5], [-1.464, 5.921, 5.5], [-1.464, 0.846, 5.5], [-8.789, 3.384, 5.5], [-5.859, 3.384, 5.5], [-2.929, 3.384, 5.5], [-7.324, 10.995, 5.5], [-4.394, 10.995, 5.5], [-1.464, 10.995, 5.5], [0.001, 8.458, 5.5], [-0.146, 18.688, 14.653], [0.451, 13.114, 14.68], [-5.28, 19.401, 14.854], [-4.565, 14.074, 14.703], [2.558, 18.016, 14.745], [-7.245, 14.481, 14.698], [-2.739, 18.954, 14.686], [-2.072, 13.529, 14.763], [0.542, 16.163, 14.842], [1.344, 9.889, 14.637], [-4.798, 16.701, 14.856], [-3.85, 11.222, 14.679], [-1.243, 10.703, 14.904], [2.81, 14.759, 14.961], [-6.417, 11.635, 14.978], [-2.125, 16.285, 15.002], [-2.28, 11.815, 17.24], [1.831, 16.231, 17.248], [-7.436, 13.011, 17.229], [-3.328, 17.448, 17.256], [0.286, 11.207, 17.229], [-5.904, 18.053, 17.246], [-4.843, 12.397, 17.226], [-0.71, 16.952, 17.266], [-1.665, 8.938, 17.196], [2.228, 13.29, 17.248], [-6.836, 10.065, 17.274], [-2.889, 14.595, 17.217], [-0.288, 14.109, 17.195], [0.913, 8.281, 17.206], [-5.466, 15.211, 17.205], [-4.242, 9.595, 17.169], [-0.196, 9.48, 19.61], [-6.422, 16.458, 19.61], [-5.324, 10.748, 19.61], [-1.295, 15.189, 19.61], [-2.76, 10.114, 19.61], [1.268, 14.554, 19.61], [-7.887, 11.383, 19.61], [-3.859, 15.823, 19.61], [-0.746, 12.334, 19.61], [3.283, 16.775, 19.61], [-5.873, 13.603, 19.61], [-1.844, 18.043, 19.61], [0.719, 17.409, 19.61], [1.818, 11.7, 19.61], [-4.408, 18.678, 19.61], [-3.309, 12.969, 19.61], [-0.318, 18.572, 21.965], [0.78, 12.863, 21.965], [-5.446, 19.84, 21.965], [-4.347, 14.132, 21.965], [2.245, 17.938, 21.965], [-6.911, 14.766, 21.965], [-2.882, 19.206, 21.965], [-1.784, 13.497, 21.965], [0.231, 15.717, 21.965], [1.33, 10.008, 21.965], [-4.896, 16.986, 21.965], [-3.798, 11.277, 21.965], [-1.234, 10.643, 21.965], [2.794, 15.083, 21.965], [-6.361, 11.912, 21.965], [-2.333, 16.352, 21.965]]}, "work_of_adhesion_is_capped": "The calculated work to part is larger than the metal's own work of cohesion, so the work of adhesion is the latter. The work to part is the interface's, and a margin of under about 0.1 J/m² doesn't settle which would break first.", "notes_on_the_results": {"warnings": ["By PET-MAD's energies of known phases, these two would react, by 0.23 eV an atom. This is their contact before any new phase has grown."]}, "run_times": ["search of a film's placings with PET-MAD (154 atoms): 97 s on 16 vCPUs (Intel Xeon).", "r²SCAN+rVV10 relaxation of a slab, 5 runs (64 to 154 atoms): 66 to 2,094 s each on 16 vCPUs (AMD EPYC, Intel Xeon)."]}